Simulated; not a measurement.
{"material": "amorphous Si₇₉Al₁₁Zn₁₀ oxide", "nominal_atomic_percent": {"Al": 3.87, "O": 64.85, "Si": 27.77, "Zn": 3.51}, "how_its_cells_were_made": "The learned potential PET-MAD-S 1.6 cooled 6 melts of about 101 atoms (starting temperature 3900 to 4500 K) at 85 to 99 K/ps, with its pressure corrected to DFT's, to 45% of their starting temperature, and then to 300 K in a few ps. VASP, in r²SCAN+rVV10 without spin, then relaxed each glass's atoms and volume at 0 K. Springs kept the hot anions from pairing. So fast a quench leaves more disorder than a real glass has, and the composition may really crystallise or unmix.", "cell": "Number 3 of 6. One cell's values scatter about the glass's.", "atoms_in_the_cell": {"Al": 4, "O": 66, "Si": 28, "Zn": 4}, "structure": {"method": "A learned potential's quench, last relaxed in r²SCAN+rVV10 by our DFT code.", "cubic_cell_side_angstrom": 11.348, "positions_angstrom": {"Al": [[0.57, 9.09, 1.37], [9.31, 4.94, 3.74], [3.32, 9.02, 10.97], [2.41, 7.12, 5.6]], "O": [[5.49, 6.5, 7.99], [9.75, 5.39, 2.16], [5.99, 9.91, 7.9], [10.14, 0.92, 5.27], [0.76, 7.45, 5.25], [10.39, 7.45, 7.13], [10.86, 1.82, 1.21], [7.28, 5.02, 6.74], [5.5, 4.62, 10.85], [3.97, 2.77, 9.69], [3.62, 10.72, 7.06], [4.27, 8.1, 2.69], [1.63, 8.46, 2.57], [3.11, 8.69, 4.88], [3.45, 5.33, 9.46], [7.67, 4.41, 0.94], [4.23, 1.37, 1.83], [11.24, 10.63, 1.91], [2.98, 5.85, 2.09], [1.95, 0.82, 8.53], [5.63, 6.14, 1.63], [3.26, 3.47, 3.19], [5.55, 3.53, 1.92], [2.97, 6.82, 7.23], [1.94, 0.63, 1.15], [10.65, 8.06, 0.88], [3.3, 3.69, 0.55], [9.96, 3.09, 3.78], [7.24, 0.41, 6.44], [3.71, 9.2, 9.27], [3.47, 1.96, 6.51], [10.38, 7.68, 9.63], [8.47, 9.56, 7.09], [7.62, 4.65, 4.07], [3.2, 10.54, 3.06], [8.59, 9.12, 10.91], [9.06, 1.36, 10.81], [7.96, 0.08, 8.95], [8.43, 2.98, 5.85], [3.96, 10.35, 0.56], [0.15, 2.1, 10.06], [9.97, 3.92, 11.27], [0.52, 2.85, 5.51], [10.07, 5.69, 5.1], [8.87, 6.4, 11.22], [7.87, 1.14, 4.02], [11.08, 10.88, 9.43], [10.98, 1.5, 7.62], [3.83, 7.47, 0.17], [10.25, 5.2, 8.45], [0.77, 1.56, 3.31], [9.5, 8.24, 4.92], [8.41, 2.76, 8.7], [4.62, 0.31, 9.26], [5.74, 3.25, 5.45], [6.47, 1.82, 10.28], [8.13, 6.84, 8.41], [0.94, 4.37, 3.31], [7.13, 7.57, 6.08], [1.55, 9.17, 11.18], [7.47, 9.85, 4.67], [5.4, 0.15, 4.55], [4.14, 4.41, 7.14], [5.66, 2.29, 7.84], [1.41, 0.4, 6.03], [2.84, 5.71, 4.68]], "Si": [[0.52, 0.74, 1.9], [10.35, 2.38, 11.17], [9.54, 7.86, 11.13], [10.59, 7.16, 5.54], [8.17, 8.77, 5.66], [6.11, 4.72, 1.01], [9.77, 6.71, 8.4], [7.41, 10.66, 7.61], [4.17, 6.88, 1.61], [4.04, 2.98, 1.86], [9.12, 5.06, 0.74], [5.17, 1.81, 9.31], [6.95, 0.04, 4.86], [4.5, 10.28, 8.45], [6.96, 6.53, 7.33], [3.38, 0.03, 1.62], [7.93, 1.63, 9.62], [0.38, 0.95, 8.96], [3.99, 4.19, 10.49], [4.73, 3.0, 6.71], [2.64, 0.7, 7.06], [9.05, 1.97, 4.7], [0.11, 1.38, 6.09], [0.33, 3.01, 3.89], [2.98, 8.9, 3.24], [7.15, 4.02, 5.46], [3.98, 5.81, 7.97], [2.52, 4.93, 3.34]], "Zn": [[4.19, 10.28, 5.12], [9.34, 10.69, 10.38], [0.41, 9.07, 9.71], [9.21, 3.96, 7.6]]}}, "density": {"method": "The volume that VASP's r²SCAN+rVV10 gave after the learned potential's quench.", "known_error": "It was 4% from the measured density (root mean square) in 45 oxide glasses and dense films.", "g_per_cm3": 2.51}, "thermal_conductivity": {"method": "Calculated by the harmonic theory of Allen and Feldman, in r²SCAN+rVV10 without spin, by our plane-wave PAW DFT code. That relaxed the cell's atoms again at its volume, to 0.003 eV/Å, and found its force constants by perturbation theory, at 500 eV and Γ. They were interpolated to 4×4×4 wavevectors, with the long-ranged forces of the Born charges. A mode's diffusivity sums its couplings to the others by the heat flux, and we gave that sum's delta function a Gaussian's standard deviation of 1.5 meV, which is four spacings of the lower half of the modes. The modes have Bose–Einstein statistics, and the structure is frozen at every temperature. Anharmonicity, the long free paths of sound waves, any electrons' heat and a film's interfaces are left out.", "known_error": "It usually reads low, and it failed its check on films. For about 55 bulk oxide glasses at room temperature, it gave a median 0.8 of the measured value, and 0.65 to 1.1 for eight in ten. About a quarter of those were measured as diffusivities, which we multiplied by our own heat capacities. For 19 oxide and nitride films the median was 0.8 too, but that range was 0.5 to 1.6, and it predicted the changes between one laboratory's films no better than assuming none. In–Zn and In–Ga–Zn oxides read 0.45 to 0.75, and no oxide of Hf or Zr could be checked. Other temperatures are nearly unchecked, and the cold values can be much lower still, as Si₃N₄'s was at 100 K.", "at_300_k_w_per_m_k": 0.729, "along_x_y_and_z_at_300_k_w_per_m_k": [0.724, 0.846, 0.616], "by_temperature_w_per_m_k": {"100 K": 0.356, "150 K": 0.495, "200 K": 0.595, "250 K": 0.67, "300 K": 0.729, "400 K": 0.81, "500 K": 0.863, "600 K": 0.897}}, "dielectric_response": {"method": "Perturbation theory in r²SCAN+rVV10 by our DFT code, on a shifted 2×2×2 mesh, with the ions' part from the harmonic modes at Γ. One soft mode can dominate that part in a cell.", "known_error": "These weren't themselves checked against measurements. In 356 oxide cells both constants were a median 2% above those of a method in VASP, whose static constant erred by about 25% against measured oxides. That one was 1.6 to 1.8 times too high for five of nine films with much La or Zr, and only 0.4 to 0.6 of the four highest measured constants, those of Nb₂O₅, SrTa₂O₆, LaLuO₃ and a bismuth borate.", "electronic_dielectric_constant": 2.28, "static_dielectric_constant": 4.66, "mean_born_charges_e": {"Al": 2.67, "O": -1.6, "Si": 3.12, "Zn": 1.93}}, "run_times": ["r²SCAN+rVV10 relaxation, perturbation theory with a field and Allen–Feldman sums in our DFT code (102 atoms): 422 s on 16 vCPUs (AMD EPYC)."]}